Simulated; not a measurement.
{"formula": "BaSnF4", "space_group": "Amm2", "property": "spontaneous polarisation and its reversal", "method": {"name": "r²SCAN, by the Berry phase along a path from a relaxed non-polar structure, at 0 K", "program": "The DFT code, with our own scripts for that structure, the path, the branch and the barrier", "known_error": "In our tests on 22 ferroelectric phases, the polarisation at 0 K was typically 28% from the one measured at finite temperature and usually too high, by half or more in all five with barriers under 5 meV per atom. At worst it was 6.6 times the measured one in SrBi₂Ta₂O₉ and 3.5 times in Sn₂P₂S₆, or 1.9 and 2.3 times other published values, which we took up only after seeing those misses. No measurement tests the barrier or the field."}, "notes": ["The polarisation is the change from the reference, a non-polar structure halfway to the reversed crystal, on the one branch that the Berry phase follows over 6 points of a path from there to the crystal, which are interpolated and not relaxed. It is the charge that this route carries, and one that moves other atoms, or turns whole molecules, can give another size or the opposite sign.", "The reference was relaxed with its symmetry held, and is given with its own axes, origin and order of sites.", "The shifts of the crystal's sites run from the reference to the crystal, and are measured from the mean of the F atoms.", "The reference is the top of the path. Another route could be easier.", "The ideal field comes from the path's steepest slope of the energy against the polarisation, with the whole crystal turning over at once. Real crystals switch at far lower fields, by moving the walls between domains, if they don't break down first.", "References were sought only in the crystal's primitive cell. An antipolar order that needs a larger cell wasn't tried, and could lie far lower, even below the crystal.", "Where a cation has a lone pair, as Pb, Bi and Sn can, r²SCAN can greatly overstate the polar distortion, as it did in PbTiO₃ and Sn₂P₂S₆.", "The values leave out spin–orbit coupling.", "The remaining notes are on the crystal's structure and ground state.", "The gap of a halide in r²SCAN is typically 25 to 35% too narrow, by our tests."], "caution": "Some of these results are doubtful; see the notes after them.", "values": {"spontaneous_polarisation_μC_per_cm2": 35.4, "switching_barrier_upper_bound_meV_per_atom": 49.6, "polar_well_depth_upper_bound_meV_per_atom": 49.6, "ideal_switching_field_upper_bound_MV_per_cm": 18.5, "its_components_along_the_axes_μC_per_cm2": {"c": -35.4}, "quanta_between_branches_μC_per_cm2": {"c": 87.8}, "shifts_along_the_polarisation_Å": {"Ba": 0.23, "Sn": 0.49, "F": 0.0}, "reference_band_gap_eV": 3.08, "reference_energy_above_the_crystal_meV_per_atom": 49.6, "reference_structure": {"space_group": "P4/mmm", "cell": {"a": 4.248, "c": 6.006}, "sites": [["Ba", "1a", 0, 0, 0], ["Sn", "1d", 0.5, 0.5, 0.5], ["F", "4i", 0, 0.5, 0.2645]]}}, "structure": {"cell": {"a": 5.755, "b": 6.34, "c": 6.282}, "sites": [["Ba", "2a", 0, 0, 0], ["Sn", "2b", 0.5, 0, 0.4591], ["F", "8f", 0.2573, 0.2108, 0.2873]], "relaxed_in": "r²SCAN", "starting_structure": "a calculated one from the Alexandria database"}, "ground_state": {"method": "r²SCAN", "program": "dft", "energy_above_hull_meV_per_atom": 79, "magnetic_order": "none"}, "notes_on_the_results": {"notes": ["The path has a gap at every point that was calculated.", "The search went on to far references, which take a large shear, or a shift of over 1.2 Å for some atom or 0.56 Å as a root mean square. Their paths' values are printed only for comparison, since a real crystal may well not switch by so long a route.", "A far one, in space group Cmmm, lies 305 meV per atom above the crystal. Its unrelaxed path's barrier is 305 meV per atom, and it carries 52.5 μC/cm².", "A far one, in space group P4/mmm, lies 417 meV per atom above the crystal. Its unrelaxed path's barrier is 417 meV per atom, and it carries 35.4 μC/cm².", "The remaining notes are on the crystal's structure and ground state.", "The crystal lies 79 meV per atom above another structure of this formula, one from the Materials Project in space group P4/nmm."]}, "run_times": {"this_property": ["r²SCAN relaxation, 7 runs (6 atoms): from 8 s (96 k-points, 2 steps) to 21 s (72 k-points, 9 steps) on 4 vCPUs (Intel Xeon), summing to 87 s.", "r²SCAN single point with band energies, 8 runs (6 atoms): from 6 s (96 k-points, bands at 79 k-points) to 12 s (96 k-points, bands at 37 k-points) on 4 vCPUs (Intel Xeon), summing to 75 s.", "r²SCAN single point with Berry-phase polarisation, 25 runs (6 atoms): from 7 s (180 k-points) to 32 s (384 k-points) on 4 vCPUs (Intel Xeon), summing to 7.4 min.", "The learned potential PET-OMat, screening of polarisation-switching paths (6 atoms, 2 paths): 12 s on 4 vCPUs (AMD EPYC).", "r²SCAN single point (6 atoms, 294 k-points): 15 s on 4 vCPUs (Intel Xeon).", "Together these used 42 vCPU-minutes."]}}